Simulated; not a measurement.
{"step": "CH3N(CH2)CH2CHN(CH2)CH3* → CH3NCH2CHN(CH2)CH3* + CH2*", "face": "CoSi(100)", "about": "Part of a network of reactions for the thermal atomic layer deposition of CoSi on itself. The slab was cut from the crystal at rev-vdW-DF2's lattice (a = 4.419 Å), and is 7.5 Å thick, with its lowest 50% of atoms held and Co and Si outermost. In rev-vdW-DF2 it had the lowest surface energy, by only 1 to 3%, of 29 endings of 6 low-index faces that aren't polar, each in its smallest cell, at chemical potentials midway between those of the film's equilibria with its two neighbouring solids. In rev-vdW-DF2's tests of this slab with Cl, CO and an adatom, a finer k-mesh than the energies' moved an energy of adsorption by up to 0.008 eV (0.5%), a wider cell (where the site was the same) by 0.005 eV (0.3%), and more held layers by 0.01 eV (0.7%), where the percentages are of those energies' mean size. The clean slab has no moment in rev-vdW-DF2, but r²SCAN+rVV10 has a magnetic state that is 20 meV an atom lower, which isn't used.", "method": "Plane-wave PAW DFT in our DFT code. rev-vdW-DF2 made the structures and vibrations, from starts that learned potentials proposed, and r²SCAN+rVV10, optB88-vdW and RPBE are single points on those structures. optB88-vdW is close kin to rev-vdW-DF2, so their agreement shows little, and RPBE has no dispersion, so it binds large fragments too weakly. A star marks what is adsorbed. Each fragment is alone in its cell on a clean face, where a film that grows is crowded and rough. Energies are electronic, with no zero-point energy unless they say so. The slab is Co48Si48, with its lowest 48 atoms held, in a cell of 1.17 nm² by 25 Å, with a dipole correction. Its k-mesh is 2×2 shifted for structures and 3×3 for energies, which are extrapolated from a Gaussian smearing of 0.2 eV. Each energy had a search for lower electronic states. rev-vdW-DF2's also tested for a magnet, and the other methods have spin only where it found one. Wavenumbers are with the slab held still, so by the reduced mass the stretch of a bond to one of its atoms is too low, by up to about half where that atom is much the lighter. Reactants and products are each at their lowest found, and apart, from runs that aren't among those timed here. Atoms count as bonded within 1.22 times the sum of their covalent radii plus 0.1 Å, and hollows of different stacking aren't told apart.", "search": "The learned potential PET-MAD began 18 scans and 40 guesses with the bonds half made, and refined the lowest, which it also tried at 24 other places. Another learned potential climbed from 32 copies of the lowest tops. DFT tried 3 of the lowest paths, and a lower one may exist. Moves between sites and conformers are taken to be faster than the step. One calculator jumped between all these structures, which is the likely cause of any warning on its trajectory's energy.", "known_errors": ["Against 15 barriers of small molecules on Ru, Rh, Ir and NiAl, derived from measurements (three are those of functionals that match molecular beams, one of them RPBE), the mean absolute error was 0.41 eV (46% of the mean size) in rev-vdW-DF2, 0.50 (55%) in r²SCAN+rVV10, 0.35 (39%) in optB88-vdW and 0.16 (18%) in RPBE. On average rev-vdW-DF2 put the 7 from the gas 0.56 eV (77%) too low, the 5 splittings on the surface 0.29 eV (31%) too low and the 3 recombinations 0.28 eV (22%) too high. In rev-vdW-DF2, 29 differences between them of over 0.2 eV (0.87 on average) were 58% off, and 86% had the right sign. So rev-vdW-DF2 missed our pass mark (0.2 eV and 25%, with differences under 50% off and 85% right in sign). RPBE met it. Trends between faces are barely tested. No measured case had a halogen, a precursor or a large ligand, or was on Mo or a silicide.", "A random 162 steps were searched again on PET-MAD alone, about three times as hard and from another seed. In rev-vdW-DF2 its top was over 0.1 eV lower (about 14% of a typical barrier) in 24, and that much higher in 11. Only 10 of the lower ones were converged saddles that lead to the products, and those were at most 0.5 eV lower.", "As a test of the program alone, VASP made r²SCAN+rVV10 single points on the same structures for 1099 steps of smaller fragments without spin. Its barriers differed from our DFT code's by a mean 0.004 eV (0.6% of their mean size), and by at most 0.03."], "outcome": "The top is a saddle that was converged on DFT's forces, with a negative curvature along its mode. DFT relaxations from its two sides gave the structures before and after it. Those could stop at 0.05 eV/Å, so either may be a shelf and no true minimum.", "top_above_the_reactants_eV": {"rev-vdW-DF2": 1.12, "r²SCAN+rVV10": 1.2, "optB88-vdW": 1.07, "RPBE": 1.03, "range": "0.17 eV, 15% of their mean size (0.13 eV without RPBE)"}, "reaction_energy_eV": {"rev-vdW-DF2": -0.17, "r²SCAN+rVV10": -0.27, "optB88-vdW": -0.24, "RPBE": -0.34, "range": "0.17 eV, 67% of their mean size (0.10 eV without RPBE)", "signs": "agree"}, "rates": {"about": "By transition-state theory, at kT/h over the highest in free energy of the top and the two sides, with no tunnelling, diffusion or count of equivalent paths. Where two fragments meet, a constant is per site, and is to be multiplied by both coverages. The adsorbate's atoms vibrate harmonically on a rigid slab, with imaginary modes and those under 50 cm⁻¹ raised to that, which understates the entropy of what is loosely bound.", "°C": [200, 300, 400], "forward": {"rev-vdW-DF2_zero_point_change_to_the_top_eV": -0.12, "rev-vdW-DF2_prefactor_over_the_top_at_300_°C_per_s": "1.6e+13", "log10_rate_constant_per_s": {"rev-vdW-DF2": [2.5, 4.4, 5.8], "r²SCAN+rVV10": [1.6, 3.7, 5.2], "optB88-vdW": [3.0, 4.8, 6.2], "RPBE": [3.5, 5.2, 6.5], "range": [1.9, 1.5, 1.3], "range_without_RPBE": [1.4, 1.1, 1.0]}}, "backward": {"rev-vdW-DF2_zero_point_change_to_the_top_eV": -0.01, "rev-vdW-DF2_prefactor_over_the_top_at_300_°C_per_s": "8.6e+12", "log10_rate_constant_per_s": {"rev-vdW-DF2": [-0.7, 1.7, 3.4], "r²SCAN+rVV10": [-2.6, 0.1, 2.0], "optB88-vdW": [-1.0, 1.5, 3.2], "RPBE": [-1.6, 0.9, 2.7], "range": [1.9, 1.6, 1.4], "range_without_RPBE": [1.9, 1.6, 1.4]}}}, "in_rev-vdW-DF2": {"apart": {"CH3N(CH2)CH2CHN(CH2)CH3*": "C to 1 Co (×2); N to 1 Co (×2); C to 1 Si", "CH2*": "C to 1 Co and 1 Si", "CH3NCH2CHN(CH2)CH3*": "C to 1 Si; N to 1 Co; C to 1 Co; N to 1 Co and 1 Si"}, "along_the_path": {"before": {"eV_against_the_top_on_the_structures_mesh": -1.11, "parting_N14–C15_Å": 1.42, "bonded": "C to 1 Co (×2); N to 1 Co (×2); C to 1 Si"}, "top": {"eV_against_the_top_on_the_structures_mesh": 0.0, "parting_N14–C15_Å": 2.0, "bonded": "C to 1 Co; N to 1 Co (×2); C to 1 Si; C to 1 Co and 1 Si"}, "after": {"eV_against_the_top_on_the_structures_mesh": -0.25, "parting_N14–C15_Å": 2.59, "bonded": "C to 1 Co; N to 1 Co (×2); C to 1 Si; C to 1 Co and 1 Si"}}, "at_the_top": {"bonds_to_the_slab_Å": {"C1–Co(s)": [1.97], "N4–Co(s)": [2.05], "C9–Si(s)": [1.94], "N14–Co(s)": [1.92], "C15–Si(s)": [1.93], "C15–Co(s)": [2.07]}, "own_bonds_Å": {"C1–N4": 1.41, "N4–C5": 1.47, "N4–C9": 1.5, "C9–C11": 1.53, "C11–N14": 1.48, "N14–C18": 1.45}, "bader_charge_e": -1.33, "bader_charges_e": {"C1": 0.21, "N4": -1.01, "C5": 0.32, "C9": -0.27, "C11": 0.32, "N14": -0.86, "C15": -0.65, "C18": 0.33}, "work_function_eV": {"clean": 4.79, "with_it": 3.58}, "d_band_centre_of_the_bonded_atoms_when_clean_eV": -1.05, "largest_move_of_a_slab_atom_Å": 0.25, "wavenumbers_cm-1": "397i 90 98 117 156 174 208 240 267 270 290 318 339 403 425 449 486 527 579 647 702 706 744 853 909 915 944 980 990 1019 1046 1054 1071 1090 1107 1149 1196 1229 1249 1305 1316 1355 1383 1389 1404 1419 1421 1427 1439 1441 2855 2861 2897 2913 2923 2959 2984 2998 3004 3006 3029 3053 3095", "structure_Å": "C1 0.00 0.00 1.89; H2 0.89 -0.37 2.41; H3 -0.17 1.08 1.98; N4 -1.14 -0.82 2.01; C5 -1.06 -2.00 2.89; H6 -1.36 -1.72 3.91; H7 -1.74 -2.78 2.51; H8 -0.04 -2.39 2.89; C9 -2.50 -0.21 1.91; H10 -3.21 -1.02 2.11; C11 -2.78 1.02 2.77; H12 -3.72 0.85 3.33; H13 -1.99 1.15 3.53; N14 -2.89 2.27 2.00; C15 -4.79 2.82 1.70; H16 -4.66 3.69 2.35; H17 -5.27 1.97 2.20; C18 -2.30 3.40 2.70; H19 -1.20 3.31 2.70; H20 -2.65 3.46 3.75; H21 -2.55 4.34 2.19; Co(s) -0.31 -0.83 0.13; Si(s) -2.60 0.21 0.02; Co(s) -3.47 2.37 0.17; Si(s) -5.69 3.40 0.09"}}, "run_times": ["a search for a fragment's poses with the learned potential PET-MAD (117 atoms): 1,457 s on 16 vCPUs (AMD EPYC).", "a search for a step's saddles with the learned potential PET-MAD (117 atoms): 1,585 s on 16 vCPUs (AMD EPYC).", "rev-vdW-DF2 search for a saddle and its ends in our DFT code, with the learned potential PET-MAD choosing the steps, 2 runs (117 atoms): 592 to 689 s each on 16 vCPUs (AMD EPYC).", "rev-vdW-DF2 relaxation of a slab in our DFT code (96 atoms): 26 s on 16 vCPUs (AMD EPYC).", "rev-vdW-DF2 single point on a slab in our DFT code, with a search for lower electronic states, 3 runs (96 to 117 atoms): 18 to 811 s each on 16 vCPUs (AMD EPYC).", "r²SCAN+rVV10 single point on a slab in our DFT code, with a search for lower electronic states, 2 runs (96 to 117 atoms): 173 to 252 s each on 16 vCPUs (AMD EPYC).", "optB88-vdW single point on a slab in our DFT code, with a search for lower electronic states, 2 runs (96 to 117 atoms): 42 to 74 s each on 16 vCPUs (AMD EPYC).", "RPBE single point on a slab in our DFT code, with a search for lower electronic states, 2 runs (96 to 117 atoms): 36 to 91 s each on 16 vCPUs (AMD EPYC).", "searches for saddles and their ends with a learned potential, and not DFT (117 atoms): 24 s on one shared H100.", "rev-vdW-DF2 force constants of an adsorbate by finite differences in our DFT code, 4 runs (117 atoms): 635 to 1,093 s each on 16 vCPUs (AMD EPYC)."]}